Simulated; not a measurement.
{"formula": "VRh5Ir6", "space_group": "Immm", "property": "electric field gradients and quadrupole couplings", "method": {"name": "r²SCAN", "program": "dft", "known_error": "These runs use's own PAW data, which differ from the ground state's."}, "notes": ["The gradients are for atoms at rest. Vzz is the tensor's principal value of largest size. A coupling is the size of eQVzz/h, for the isotope's tabulated quadrupole moment Q (Stone, IAEA, INDC(NDS)-0833, 2021). A site's number counts its element's sites in the structure's order.", "Spin–orbit coupling is left out, which can move the gradients at and beside Ir. In our tests it moved some heavy elements' by next to nothing, and Bi's in Bi₂Se₃ by over half."], "caution": "Some of these results are doubtful; see the notes after them.", "values": {"sites": {"V": {"Vzz_1e21_V_per_m2": 0.57, "asymmetry": 0.27, "isotope": "51V", "quadrupole_coupling_size_MHz": 0.721, "highest_NQR_line_MHz": 0.153}, "Rh1": {"Vzz_1e21_V_per_m2": 1.66, "asymmetry": 0.12}, "Rh2": {"Vzz_1e21_V_per_m2": -0.63, "asymmetry": 0.23}, "Rh3": {"Vzz_1e21_V_per_m2": 1.34, "asymmetry": 0.15}, "Ir1": {"Vzz_1e21_V_per_m2": -3.48, "asymmetry": 0.9, "Vzz_axis": "along c", "isotope": "191Ir", "quadrupole_coupling_size_MHz": 68.7, "highest_NQR_line_MHz": 38.7}, "Ir2": {"Vzz_1e21_V_per_m2": -2.72, "asymmetry": 0.56, "Vzz_axis": "along a", "isotope": "191Ir", "quadrupole_coupling_size_MHz": 53.7, "highest_NQR_line_MHz": 28.2}}}, "structure": {"cell": {"a": 3.815, "b": 7.634, "c": 11.429}, "sites": [["V", "2a", 0, 0, 0], ["Rh", "2d", 0.5, 0, 0.5], ["Rh", "4i", 0, 0, 0.336], ["Rh", "4j", 0.5, 0, 0.1624], ["Ir", "4h", 0, 0.2554, 0.5], ["Ir", "8l", 0, 0.2471, 0.1655]], "relaxed_in": "r²SCAN", "starting_structure": "a calculated one from the Alexandria database"}, "ground_state": {"method": "r²SCAN", "program": "dft", "energy_above_hull_meV_per_atom": 32, "magnetic_order": "none"}, "notes_on_the_results": {"notes": ["At Ir1, a coarser mesh of k-points changes the gradient by 7%.", "By Löwdin's projections in the DFT code, Ir1's d orbitals hold 7.84 electrons, and dxy + dx²−y² − (dxz + dyz)/2 − dz² is +0.03, with z along the axis of Vzz; Ir2's d orbitals hold 7.87 electrons, and dxy + dx²−y² − (dxz + dyz)/2 − dz² is +0.02, with z along the axis of Vzz. These counts move charge from anions to cations, so they compare only between sites with like neighbours, and to about 0.03 electron. A positive imbalance makes Vzz more positive, but uneven p orbitals, which aren't counted, often outweigh it.", "The gradient at Ir1 and Ir2 is less sure than the known error says.", "At V, Rh1, Rh2 and Rh3, a coarser mesh of k-points may change the gradient by up to a quarter, or by 0.04 × 10²¹ V/m² where it is small.", "Where the asymmetry is near 1, Vzz's sign and axis say little."]}, "run_times": {"this_property": ["r²SCAN single point with electric field gradients (12 atoms, 1,152 k-points): 1.8 min on 4 vCPUs (Intel Xeon).", "r²SCAN single point with electric field gradients on a coarser k-mesh as a check (12 atoms, 540 k-points): 19 s on 4 vCPUs (Intel Xeon).", "r²SCAN single point (12 atoms, 540 k-points): 35 s on 4 vCPUs (AMD EPYC).", "Together these used 11 vCPU-minutes."]}}